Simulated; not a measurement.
{"formula": "Ba2InTiTe5", "space_group": "Cmc2_1", "property": "electric field gradients and quadrupole couplings", "method": {"name": "r²SCAN+rVV10", "program": "dft", "known_error": "In our tests on 74 crystals, none a known magnet or with a U, 83 quadrupole couplings lay typically 10% from the measured ones, but small ones can be far off, and in four salts with nearly degenerate d orbitals Fe's Mössbauer splittings were mostly 1.6 to 3 times too large."}, "notes": ["The gradients are for atoms at rest. Vzz is the tensor's principal value of largest size. A coupling is the size of eQVzz/h, for the isotope's tabulated quadrupole moment Q (Stone, IAEA, INDC(NDS)-0833, 2021). A site's number counts its element's sites in the structure's order.", "Spin–orbit coupling is left out, which can move the gradients at and beside In and Te. In our tests it moved some heavy elements' by next to nothing, and Bi's in Bi₂Se₃ by over half.", "The gradients are those of the magnetic state, whose order, uneven filling of the orbitals or slight distortion can give a site a gradient or an asymmetry that the structure's symmetry forbids. Where it makes a site's atoms differ, the largest is given. An NQR line leaves out the hyperfine field of that order, which would split it.", "The remaining notes are on the crystal's structure and ground state.", "Without a U, the gap in r²SCAN+rVV10 of a compound with moments on an open d shell can be several times too narrow.", "r²SCAN+rVV10 can choose the wrong magnetic order, or give one to a crystal that really has none."], "caution": "Some of these results are doubtful; see the notes after them.", "structure": {"cell": {"a": 4.477, "b": 19.863, "c": 13.981}, "sites": [["Ba", "4a", 0, 0.1221, 0], ["Ba", "4a", 0, 0.1357, 0.3817], ["In", "4a", 0, 0.443, 0.253], ["Ti", "4a", 0, 0.2125, 0.6702], ["Te", "4a", 0, 0.0557, 0.6341], ["Te", "4a", 0, 0.2921, 0.0429], ["Te", "4a", 0, 0.3059, 0.3126], ["Te", "4a", 0, 0.3494, 0.6875], ["Te", "4a", 0, 0.4949, 0.9262]], "relaxed_in": "r²SCAN+rVV10", "starting_structure": "a calculated one from the Alexandria database"}, "values": {"sites": {"Ba1": {"Vzz_1e21_V_per_m2": -5.39, "asymmetry": 0.65, "isotope": "137Ba", "quadrupole_coupling_size_MHz": 30.7, "highest_NQR_line_MHz": 16.4}, "Ba2": {"Vzz_1e21_V_per_m2": -2.45, "asymmetry": 0.71, "isotope": "137Ba", "quadrupole_coupling_size_MHz": 14.0, "highest_NQR_line_MHz": 7.55}, "In": {"Vzz_1e21_V_per_m2": 8.54, "asymmetry": 0.85, "Vzz_axis": "towards a neighbouring Te", "isotope": "115In", "quadrupole_coupling_size_MHz": 159, "highest_NQR_line_MHz": 24.9}, "Ti": {"Vzz_1e21_V_per_m2": 6.33, "asymmetry": 0.11, "isotope": "49Ti", "quadrupole_coupling_size_MHz": 37.8, "highest_NQR_line_MHz": 8.09}, "Te1": {"Vzz_1e21_V_per_m2": 23.6, "asymmetry": 0.99}, "Te2": {"Vzz_1e21_V_per_m2": 9.58, "asymmetry": 0.66}, "Te3": {"Vzz_1e21_V_per_m2": 13.2, "asymmetry": 0.69}, "Te4": {"Vzz_1e21_V_per_m2": -5.66, "asymmetry": 0.76}, "Te5": {"Vzz_1e21_V_per_m2": 40.5, "asymmetry": 0.11}}}, "ground_state": {"method": "r²SCAN+rVV10", "program": "dft", "energy_above_hull_meV_per_atom": 38, "magnetic_order": "antiferromagnetic", "kind_of_order_is_decided_in_this_method": false}, "notes_on_the_results": {"notes": ["By Löwdin's projections, In's p orbital along the axis of Vzz holds 0.56 electrons, and the two across it 0.62 each on average. These counts move charge from anions to cations, so they compare only between sites with like neighbours, and to about 0.03 electron. In our tests an imbalance of under 0.2 electron followed the gradient poorly.", "Where the asymmetry is near 1, Vzz's sign and axis say little.", "The remaining notes are on the crystal's structure and ground state.", "The magnetic order is undecided, since the lowest states are too close to rank with confidence."]}, "run_times": {"this_property": ["r²SCAN+rVV10 single point with electric field gradients (36 atoms, 40 k-points, spin-polarised): 4.5 min on 16 vCPUs (AMD EPYC).", "r²SCAN+rVV10 single point (36 atoms, 40 k-points, spin-polarised): 6.7 min on 16 vCPUs (AMD EPYC).", "Together these used 3.0 vCPU-hours."]}}